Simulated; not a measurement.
{"formula": "Cu4CoGe2S7", "space_group": "C2", "property": "magnetic ground state among collinear orders", "method": {"name": "r²SCAN", "program": "dft", "known_error": "On insulators without a U in our tests, it told rightly whether a magnet has a net moment or is an antiferromagnet in 124 of 135, missed measured ordered moments by 0.4 μB on average, and gave an order to 9 of 22 that really have none. Its competing phases and elements may have used one too. Put on one zero, their energies agreed within 0.13 meV per atom in nine of ten, but about one magnetic run in fifty ended in another state."}, "notes": ["The moments are spins alone, and a site's is that within a sphere whose radius is about 0.4 of its atom's shortest bond.", "A label such as S2 counts that element's sites, in the structure's order."], "caution": "Some of these results are doubtful; see the notes after them.", "values": {"magnetic_order": "antiferromagnetic", "kind_of_order_is_decided_in_this_method": true, "net_moment_μB_per_formula_unit": 0.0, "site_moments_μB": {"Co": [2.23, -2.23], "S2": [0.05, -0.05], "S3": [0.05, -0.05]}, "list_of_orders": [{"order": "the ground state's order (spins opposed in none of the Co–Co pairs at 5.28 Å, all at 6.43 Å and all at 8.29 Å)", "energy_meV_per_magnetic_atom": -8.8}, {"order": "spins opposed in all of the Co–Co pairs at 5.28 Å, half at 6.43 Å and none at 8.29 Å", "energy_meV_per_magnetic_atom": -7.7}, {"order": "spins opposed in none of the Co–Co pairs at 5.28 Å, all at 6.43 Å and none at 8.29 Å", "energy_meV_per_magnetic_atom": -7.2}, {"order": "spins opposed in all of the Co–Co pairs at 5.28 Å, half at 6.43 Å and all at 8.29 Å", "energy_meV_per_magnetic_atom": -6.4}, {"order": "parallel spins", "energy_meV_per_magnetic_atom": 0}]}, "structure": {"cell": {"a": 11.731, "b": 5.283, "c": 8.289, "beta": 98.02}, "sites": [["Cu", "4c", 0.1423, 0, 0.4335], ["Cu", "4c", 0.2124, 0.5056, 0.1425], ["Co", "2a", 0, 0.0104, 0], ["Ge", "4c", 0.0743, 0.5206, 0.7192], ["S", "2b", 0, 0.2644, 0.5], ["S", "4c", 0.0713, 0.7604, 0.2147], ["S", "4c", 0.1432, 0.2577, 0.9251], ["S", "4c", 0.2166, 0.7507, 0.6452]], "relaxed_in": "r²SCAN", "starting_structure": "a calculated one from the Open Quantum Materials Database"}, "ground_state": {"method": "r²SCAN", "program": "dft", "energy_above_hull_meV_per_atom": 1}, "notes_on_the_results": {"notes": ["By their coarse meshes of k-points, the list's energies can be several meV off.", "Spins are parallel out to 5.28 Å, and opposed in all of the Co–Co pairs at 6.43 Å and in all at 8.29 Å.", "This is the lowest state found from seven collinear starts. The list's distances and energies, per Co, are from rougher runs with fewer k-points, on the structure relaxed from parallel spins. With the full k-points, and relaxed only where that promised a gain, this state lies 8.4 meV per Co below parallel spins. Relaxing this order promised next to no gain, so its structure is the one to which the parallel start relaxed. The list leaves out further states, from −4.7 up.", "Without a U, the gap in r²SCAN of a compound with moments on an open d shell can be several times too narrow."]}}